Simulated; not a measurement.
{"formula": "BaCo2As2", "space_group": "I4/mmm", "property": "core-level shift in X-ray photoemission", "of": {"line": "Ba 3d", "reference": "barium, in space group 229"}, "method": {"name": "r²SCAN without spin–orbit coupling, with a core electron lifted to the Fermi level on one atom in a supercell of 60 atoms, and the valence electrons relaxed (ΔSCF). Our own script subtracts the reference crystal's result", "program": "VASP 6.6.1", "known_error": "Our only tests on magnets were ten lines of Fe, Co, Ni, NiO, Co₃Sn₂S₂, CuBi₂O₄ and VN (to which r²SCAN gives moments), of which divalent Cu's lay 1.5 eV below the measured one, and the others from 0.7 below to 0.4 above, while in ionic oxides without moments most lines were about 1 eV too high."}, "notes": ["The spins were started in the crystal's antiferromagnetic order. The reference, barium, is calculated with no moments allowed, so any shift includes what the moments themselves do.", "A positive shift is a higher binding energy than the reference's. The initial-state part is from the level's depth in the ground state, and the screening part is positive where the hole is screened less well than in the reference. Satellites, vibrations and surfaces are left out.", "The level's depth is from the crystal's own cell, and the screening part from two runs of the supercell with the same settings, with the hole and without. There the hole's atom is a species of its own, and the others may have softer PAW files.", "The reference was calculated at its measured structure.", "The remaining notes are on the crystal's structure and ground state.", "r²SCAN can give a metal moments that are too large, or that the real one lacks, and can choose the wrong order."], "caution": "The crystal's structure or ground state is in some doubt; see the notes after the results.", "structure": {"cell": {"a": 3.955, "c": 12.639}, "sites": [["Ba", "2a", 0, 0, 0], ["Co", "4d", 0, 0.5, 0.25], ["As", "4e", 0, 0, 0.3467]], "relaxed_in": "r²SCAN", "starting_structure": "a calculated one from the Materials Project"}, "values": {"binding_energy_from_the_fermi_level_eV": 779.96, "binding_energy_shift_eV": -0.54, "initial_state_part_eV": -0.91, "screening_part_eV": 0.37, "counted_from": "the Fermi level", "reference_counted_from": "the Fermi level"}, "ground_state": {"method": "r²SCAN", "program": "our DFT code", "energy_above_hull_meV_per_atom": 0, "magnetic_order": "antiferromagnetic"}, "notes_on_the_results": {"notes": ["The remaining notes are on the crystal's structure and ground state.", "In its magnetic order, a distortion strains the crystal by up to 1.5%, which is averaged out in the structure that is given."]}, "run_times": {"this_property": ["VASP, r²SCAN ground state with its core levels, 2 runs: 29 s (1 atom, 15×15×15 k-mesh) and 19 min (10 atoms, 480 k-points, spin-polarised) on 16 vCPUs.", "VASP, r²SCAN ΔSCF core-level binding energy from a ground state and a core-hole run, 2 runs (3×3×3 k-mesh): 5.8 min (27 atoms) and 34 min (60 atoms, spin-polarised) on 16 vCPUs (AMD EPYC).", "Together these used 16 vCPU-hours.", "Its runs, timed or not, include those on its reference."]}}